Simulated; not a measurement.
{"conductor": "NiSi (MnP type)", "space_group": "Pnma (62)", "shape": "a free-standing (010) film", "atoms_in_the_bare_cut's_repeat": "Ni36Si36", "cover_on_the_upper_face": "F", "nominal_thickness_nm_at_r²SCAN's_lattice": 3.0, "series": ["The (010) films of NiSi (MnP type), with F on the upper face", "Covers on the 3.00 nm (010) film of NiSi (MnP type)"], "about": "The ballistic conductance counts the channels that are open along the current, with the atoms at rest. It's the most that this perfect periodic structure could pass, with ideal contacts, and isn't a resistivity: a real line conducts far less once it's longer than a mean free path, and roughness can scatter its surface's states most.", "method": "Plane-wave PAW DFT in VASP, in r²SCAN, PBEsol and RPBE, at 450 eV, with the datasets F, Si and Ni, about 13 Å of vacuum and no dipole correction. The structure is r²SCAN's, and in PBEsol and RPBE it's scaled evenly to that method's own bulk volume, without being relaxed again. The self-consistent run, which gives the work function, has a Gaussian smearing of 0.06 eV, and k-points that span 60 Å or more. In its fixed potential we took the bands and their slopes at 162 k-points in r²SCAN. Our own script then continued each level linearly across its cell of that mesh, found the chemical potential at 300 K, and averaged the number of open channels over the electrons' energies. The bulk's values are calculated likewise, along the same direction. The nominal thickness is that of a layer that holds the conductor's atoms at the bulk's mean volume for an atom. The adsorption energy is over the bare film and half of a molecule of F2, at 0 K and with no zero-point energy, so a negative one binds. 1 fΩ m² is 10⁻¹⁵ Ω m², and one quantum is 77.5 µS.", "structure_found_by": "It's a flat cut through the crystal. It keeps r²SCAN's bulk lattice along its plane, in the shortest repeat. PBEsol relaxed all its atoms, both as cut and from a shaken start with no symmetry. The shaken one ended no lower, to within 17 meV, so r²SCAN then relaxed the other. Longer repeats and other packings weren't searched, so it needn't be the lowest form, and a real film might reconstruct or break up. One F atom in each repeat was then set on the upper face at 6 places in turn, and the whole film was shaken and relaxed in PBEsol. Those ended up to 1.70 eV apart, and r²SCAN relaxed the lowest, in any symmetry that it nearly had and that cost it no energy. Other coverages, other orders and starts beneath the face weren't tried. The cover has one atom in each repeat of the bare film, or 3.5 per nm². It's perfectly ordered, so it changes the bands but scatters nothing. Its atoms lie 5.1 Å apart, in rows that are 5.6 Å apart and run at 0° to [100] and 90° to [001]. r²SCAN's relaxation has 0.1 eV of smearing, and k-points that span 40 Å or more. With those it also tried a start with parallel moments and one with mixed signs. No moment of 0.1 μB stayed that lowers the cell by 3 meV, so the final runs start with no spin.", "tests": "Our sums gave free electrons' exact conductance within 1% in one, two and three dimensions, but they can miscount at a node or a small gap, usually upwards, unless the mesh there is very fine. Several metals' bulk conductances are within about 1% of those that a second code, our DFT code, gave by another method, and CoSi's and CuAl2's within 3%. A finer mesh moved most tested bulks' by at most about 1%. In seven films, of Cu, Ru, Mo, NiAl, MoP, CoSi and NbAs, a cutoff of 600 eV, 5 Å more vacuum, denser k-points or a finer mesh for the bands moved r²SCAN's conductance by at most 1.1%, its excess energy by 0.4% and its work function by 0.03 eV (0.7%). ", "lab_check": "The conductance hasn't been checked against measurements. The work functions missed our check, on 24 clean faces of ten elements, in films of 1.5 nm or more, against Derry, Kern and Worth's recommended values (as arXiv:1902.07811 quotes them). On average r²SCAN's were 0.28 eV (5.9%) off, PBEsol's 0.20 eV (4.2%) and RPBE's 0.41 eV (8.7%), mostly too low, where our mark was 5%. Their changes between faces were 38 to 43% off, against a mark of 35%, though about 89% had the right sign.", "results": {"r²SCAN": {"ballistic_conductance_along": {"[100]": {"in_quanta_of_2e2_over_h_per_nm_of_width": 21.1, "per_area_of_the_cross_section_per_fOhm_m2": 0.543, "the_bulk's_per_fOhm_m2": 0.647, "over_the_bulk's": 0.839, "over_the_bare_film's": 0.941, "quanta_with_the_chemical_potential_shifted_by_eV": {"-0.2": 19.3, "-0.1": 19.6, "+0.1": 22.0, "+0.2": 23.4}, "conductivity_over_the_bulk's_if_all_states_had_one_lifetime": 0.671}, "[001]": {"in_quanta_of_2e2_over_h_per_nm_of_width": 14.5, "per_area_of_the_cross_section_per_fOhm_m2": 0.375, "the_bulk's_per_fOhm_m2": 0.502, "over_the_bulk's": 0.746, "over_the_bare_film's": 0.901, "quanta_with_the_chemical_potential_shifted_by_eV": {"-0.2": 14.7, "-0.1": 14.6, "+0.1": 14.4, "+0.2": 15.0}, "conductivity_over_the_bulk's_if_all_states_had_one_lifetime": 0.506}}, "density_of_states_at_the_chemical_potential_per_eV_and_atom_of_the_conductor": 0.263, "the_bulk's_density_of_states": 0.248, "mean_of_the_two_faces'_work_functions_eV": 5.11, "adsorption_energy_eV_per_atom": -4.46}, "PBEsol": {"lengths_scaled_by": 0.9976, "ballistic_conductance_along": {"[100]": {"in_quanta_of_2e2_over_h_per_nm_of_width": 21.1, "per_area_of_the_cross_section_per_fOhm_m2": 0.545, "the_bulk's_per_fOhm_m2": 0.654, "over_the_bulk's": 0.833, "over_the_bare_film's": 0.943, "quanta_with_the_chemical_potential_shifted_by_eV": {"-0.2": 19.6, "-0.1": 19.8, "+0.1": 22.0, "+0.2": 23.3}, "conductivity_over_the_bulk's_if_all_states_had_one_lifetime": 0.667}, "[001]": {"in_quanta_of_2e2_over_h_per_nm_of_width": 14.7, "per_area_of_the_cross_section_per_fOhm_m2": 0.381, "the_bulk's_per_fOhm_m2": 0.511, "over_the_bulk's": 0.745, "over_the_bare_film's": 0.898, "quanta_with_the_chemical_potential_shifted_by_eV": {"-0.2": 14.8, "-0.1": 14.8, "+0.1": 14.5, "+0.2": 15.2}, "conductivity_over_the_bulk's_if_all_states_had_one_lifetime": 0.509}}, "density_of_states_at_the_chemical_potential_per_eV_and_atom_of_the_conductor": 0.274, "the_bulk's_density_of_states": 0.258, "mean_of_the_two_faces'_work_functions_eV": 5.1, "adsorption_energy_eV_per_atom": -4.21}, "RPBE": {"lengths_scaled_by": 1.0158, "ballistic_conductance_along": {"[100]": {"in_quanta_of_2e2_over_h_per_nm_of_width": 20.5, "per_area_of_the_cross_section_per_fOhm_m2": 0.52, "the_bulk's_per_fOhm_m2": 0.637, "over_the_bulk's": 0.816, "over_the_bare_film's": 0.94, "quanta_with_the_chemical_potential_shifted_by_eV": {"-0.2": 19.1, "-0.1": 19.4, "+0.1": 21.4, "+0.2": 22.7}, "conductivity_over_the_bulk's_if_all_states_had_one_lifetime": 0.647}, "[001]": {"in_quanta_of_2e2_over_h_per_nm_of_width": 14.1, "per_area_of_the_cross_section_per_fOhm_m2": 0.357, "the_bulk's_per_fOhm_m2": 0.49, "over_the_bulk's": 0.729, "over_the_bare_film's": 0.907, "quanta_with_the_chemical_potential_shifted_by_eV": {"-0.2": 14.2, "-0.1": 14.3, "+0.1": 13.9, "+0.2": 14.7}, "conductivity_over_the_bulk's_if_all_states_had_one_lifetime": 0.493}}, "density_of_states_at_the_chemical_potential_per_eV_and_atom_of_the_conductor": 0.295, "the_bulk's_density_of_states": 0.276, "mean_of_the_two_faces'_work_functions_eV": 4.93, "adsorption_energy_eV_per_atom": -4.04}}, "agreement_on_the_conductance_per_area": {"[100]": {"range_across_methods_as_percent_of_their_mean": 5, "it_is": "below the bulk's in every method"}, "[001]": {"range_across_methods_as_percent_of_their_mean": 6, "it_is": "below the bulk's in every method"}}, "inside_the_film": {"about": "In r²SCAN. The shares of the conductance along [100] weigh each state by its projections on the atoms' spheres, which favour d orbitals.", "layers": 18, "spacings_of_the_top_layers_in_the_bulk_and_here_A": [[1.669, 1.519], [1.669, 1.658], [1.669, 1.666]], "the_cover": {"atoms_per_nm2": 3.5, "height_over_the_conductor's_highest_atom_A": 1.47, "bonds_within_1.25_times_its_shortest_A": {"Si": [1.62]}, "percent_of_the_conductance": 0.1}, "percent_of_the_conductance_by_layer_from_the_top": [["Ni2Si2", 6.5], ["Ni2Si2", 5.1], ["Ni2Si2", 5.1], ["Ni2Si2", 5.2], ["Ni2Si2", 5.2], ["Ni2Si2", 5.5], ["Ni2Si2", 5.6], ["Ni2Si2", 5.5], ["Ni2Si2", 5.4], ["Ni2Si2", 5.4], ["Ni2Si2", 5.6], ["Ni2Si2", 5.6], ["Ni2Si2", 5.5], ["Ni2Si2", 5.3], ["Ni2Si2", 5.2], ["Ni2Si2", 5.2], ["Ni2Si2", 5.5], ["Ni2Si2", 7.5]], "surface_states": {"about": "States with over three quarters of their weight within 5 Å of the outermost atoms. We haven't tested which of them are topological.", "percent_of_the_conductance": 0, "percent_of_the_atoms_that_lie_there": 40}}, "structure_in_r²SCAN": {"repeat_A": [[5.1166, 0.0, 0.0], [0.0, 5.5713, 0.0]], "currents'_directions": {"[100]": [1.0, 0.0, 0.0], "[001]": [0.0, -1.0, 0.0]}, "atoms_A": [["Si", 4.222, 0.389, 7.595], ["Si", 1.664, -3.156, 7.597], ["Ni", 5.051, -1.723, 7.672], ["Ni", 2.493, -1.045, 7.672], ["Si", 3.49, -2.316, 9.2], ["Si", 0.931, -0.452, 9.2], ["Ni", 2.596, 1.075, 9.206], ["Ni", 0.038, -3.844, 9.205], ["Si", 4.2, 0.467, 10.86], ["Si", 1.641, -3.237, 10.86], ["Ni", 5.076, -1.726, 10.891], ["Ni", 2.518, -1.043, 10.891], ["Si", 3.473, -2.324, 12.539], ["Si", 0.915, -0.447, 12.539], ["Ni", 2.602, 1.061, 12.537], ["Ni", 0.044, -3.831, 12.537], ["Si", 4.2, 0.469, 14.201], ["Si", 1.641, -3.241, 14.201], ["Ni", 5.075, -1.727, 14.199], ["Ni", 2.517, -1.045, 14.199], ["Si", 3.472, -2.317, 15.865], ["Si", 0.915, -0.457, 15.866], ["Ni", 2.596, 1.058, 15.869], ["Ni", 0.037, -3.832, 15.87], ["Si", 4.197, 0.467, 17.537], ["Si", 1.639, -3.244, 17.537], ["Ni", 5.073, -1.731, 17.533], ["Ni", 2.515, -1.046, 17.533], ["Si", 3.471, -2.318, 19.202], ["Si", 0.913, -0.461, 19.202], ["Ni", 2.594, 1.055, 19.205], ["Ni", 0.036, -3.835, 19.205], ["Si", 4.196, 0.461, 20.869], ["Si", 1.637, -3.245, 20.87], ["Ni", 5.071, -1.733, 20.871], ["Ni", 2.512, -1.05, 20.873], ["Si", 3.467, -2.324, 22.538], ["Si", 0.908, -0.463, 22.54], ["Ni", 2.591, 1.051, 22.535], ["Ni", 0.033, -3.838, 22.535], ["Si", 4.191, 0.46, 24.203], ["Si", 1.633, -3.251, 24.204], ["Ni", 5.068, -1.737, 24.205], ["Ni", 2.509, -1.055, 24.205], ["Si", 3.464, -2.329, 25.871], ["Si", 0.906, -0.468, 25.875], ["Ni", 2.588, 1.045, 25.87], ["Ni", 0.03, -3.841, 25.87], ["Si", 4.185, 0.46, 27.539], ["Si", 1.628, -3.26, 27.542], ["Ni", 5.065, -1.741, 27.541], ["Ni", 2.508, -1.06, 27.54], ["Si", 3.458, -2.34, 29.203], ["Si", 0.898, -0.466, 29.203], ["Ni", 2.586, 1.042, 29.21], ["Ni", 0.026, -3.846, 29.212], ["Si", 4.184, 0.448, 30.876], ["Si", 1.624, -3.253, 30.872], ["Ni", 5.055, -1.744, 30.863], ["Ni", 2.5, -1.063, 30.855], ["Si", 3.455, -2.319, 32.549], ["Si", 0.905, -0.474, 32.527], ["Ni", 2.579, 1.039, 32.523], ["Ni", 0.021, -3.85, 32.531], ["Si", 4.181, 0.391, 34.176], ["Si", 1.618, -3.22, 34.166], ["Ni", 5.063, -1.723, 34.186], ["Ni", 2.474, -1.07, 34.235], ["Si", 3.466, -2.451, 35.733], ["Si", 0.898, -0.394, 35.857], ["Ni", 2.62, 1.053, 35.641], ["Ni", 0.059, -3.87, 35.609], ["F", 0.724, 4.524, 37.328]]}, "run_times": ["r²SCAN relaxation of a bulk crystal, in VASP, 2 runs (8 atoms): 88 to 351 s each on 16 vCPUs (AMD EPYC).", "r²SCAN bands of a bulk crystal, in VASP (8 atoms): 718 s on 32 vCPUs (AMD EPYC).", "PBEsol relaxation of a bulk crystal, in VASP, which ended unfinished (8 atoms): 273 s on 16 vCPUs (AMD EPYC).", "PBEsol relaxation of a bulk crystal, in VASP (8 atoms): 122 s on 16 vCPUs (AMD EPYC).", "PBEsol bands of a bulk crystal, in VASP (8 atoms): 364 s on 32 vCPUs (AMD EPYC).", "RPBE relaxation of a bulk crystal, in VASP, which ended unfinished (8 atoms): 314 s on 16 vCPUs (AMD EPYC).", "RPBE relaxation of a bulk crystal, in VASP (8 atoms): 87 s on 16 vCPUs (AMD EPYC).", "RPBE bands of a bulk crystal, in VASP (8 atoms): 421 s on 32 vCPUs (AMD EPYC).", "PBEsol relaxation of a film, in VASP, 9 runs (72 to 73 atoms): 1,617 to 24,219 s each on 32 vCPUs (AMD EPYC, Intel Xeon).", "r²SCAN relaxation of a film, in VASP, 2 runs (72 to 73 atoms): 3,991 to 18,805 s each on 32 vCPUs (AMD EPYC, Intel Xeon).", "r²SCAN single point of a film, in VASP, 5 runs (72 to 73 atoms): 3,861 to 30,364 s each on 32 vCPUs (AMD EPYC, Intel Xeon).", "r²SCAN bands of a film, in VASP, 2 runs (72 to 73 atoms): 14,035 to 24,688 s each on 32 vCPUs (AMD EPYC).", "r²SCAN single point of a bulk crystal, in VASP (8 atoms): 231 s on 16 vCPUs (AMD EPYC).", "PBEsol bands of a film, in VASP, 2 runs (72 to 73 atoms): 7,988 to 26,923 s each on 32 vCPUs (AMD EPYC).", "PBEsol single point of a bulk crystal, in VASP (8 atoms): 307 s on 16 vCPUs (AMD EPYC).", "RPBE bands of a film, in VASP, 2 runs (72 to 73 atoms): 9,175 to 19,397 s each on 32 vCPUs (AMD EPYC).", "RPBE single point of a bulk crystal, in VASP (8 atoms): 152 s on 16 vCPUs (AMD EPYC).", "PBEsol relaxation of a film, in VASP, which ended unfinished (73 atoms): 32,908 s on 32 vCPUs (AMD EPYC).", "r²SCAN relaxation of a molecule, in VASP, 2 runs (2 atoms): 22 to 31 s each on 16 vCPUs (AMD EPYC).", "r²SCAN single point of a molecule, in VASP (2 atoms): 42 s on 16 vCPUs (AMD EPYC).", "PBEsol single point of a film, in VASP (72 atoms): 3,100 s on 32 vCPUs (Intel Xeon).", "PBEsol relaxation of a molecule, in VASP, 2 runs (2 atoms): 6 to 47 s each on 16 vCPUs (AMD EPYC).", "PBEsol single point of a molecule, in VASP (2 atoms): 12 s on 16 vCPUs (AMD EPYC).", "RPBE single point of a film, in VASP (72 atoms): 2,795 s on 32 vCPUs (Intel Xeon).", "RPBE relaxation of a molecule, in VASP, 2 runs (2 atoms): 8 to 17 s each on 16 vCPUs (AMD EPYC).", "RPBE single point of a molecule, in VASP (2 atoms): 12 s on 16 vCPUs (AMD EPYC)."]}